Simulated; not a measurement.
{"formula": "ScTiRh", "space_group": "P4/nmm", "property": "plasma frequency and Fermi velocity", "method": {"name": "r²SCAN", "program": "The DFT code and BoltzTraP2 26.3.1", "known_error": "In our tests on 28 metals, its plasma frequencies missed the measured ones by 13% in the median and were mostly too high, most of all in the magnets Fe and FeSn, at 1.7 and 2.6 times the measured."}, "notes": ["BoltzTraP2 interpolated the bands from 462 irreducible k-points. The sums over the Fermi surface are at 300 K, without spin–orbit coupling. The plasma frequency is Drude's, unscreened. All electrons are taken to have one mean free path λ, which isn't calculated. Correlations that make electrons heavier are left out.", "These are the figures of the magnetic order that is given, and can change much with that order.", "The remaining notes are on the crystal's structure and ground state.", "r²SCAN can give a metal moments that are too large, or that the real one lacks, and can choose the wrong order."], "caution": "The crystal's structure or ground state is in some doubt; see the notes after the results.", "values": {"plasma_frequency_eV": 3.03, "rms_fermi_velocity_1e5_m_per_s": 3.35, "resistivity_times_mean_free_path_1e-16_ohm_m2": 18.9, "lowest_plasma_frequency_eV": 2.26, "highest_plasma_frequency_eV": 3.35, "resistivity_times_mean_free_path_along_best_axis_1e-16_ohm_m2": 15.6, "resistivity_times_mean_free_path_along_worst_axis_1e-16_ohm_m2": 32.4, "spin_polarisation_of_current_percent": 23}, "structure": {"origin_choice": 2, "cell": {"a": 3.133, "c": 10.463}, "sites": [["Sc", "2c", 0.25, 0.25, 0.1122], ["Ti", "2c", 0.25, 0.25, 0.4169], ["Rh", "2c", 0.25, 0.25, 0.7262]], "relaxed_in": "r²SCAN", "starting_structure": "a calculated one from the Alexandria database"}, "ground_state": {"method": "r²SCAN", "program": "dft", "energy_above_hull_meV_per_atom": 80, "magnetic_order": "ferromagnetic", "kind_of_order_is_decided_in_this_method": false}, "notes_on_the_results": {"notes": ["The plasma frequency is 3.35 eV in the ab plane and 2.26 along c, with a root mean square of 3.03.", "The resistivity times λ is 15.6 × 10⁻¹⁶ Ω m² in the ab plane and 32.4 along c, with a harmonic mean of 18.9.", "The mean plasma frequency is 2.38 eV for the majority spin and 1.88 eV for the minority spin, which add in squares. In these sums the two spins have 0.34 and 0.20 states per eV and atom, with root-mean-square velocities of 3.32 and 3.39 × 10⁵ m/s. With one relaxation time, the current's spin polarisation is 23%, in favour of the majority spin.", "The remaining notes are on the crystal's structure and ground state.", "The magnetic order is undecided, since a rougher run with opposed spins, which are slight within the atomic spheres, ended near or below parallel spins and wasn't followed up."]}, "run_times": {"this_property": ["r²SCAN single point with band energies, 5 runs (6 atoms, 1,024 k-points, spin-polarised): from 10 s (bands at 84 k-points) to 20 s (bands at 320 k-points) on 16 vCPUs, summing to 74 s.", "BoltzTraP2, band interpolation and Boltzmann transport, 3 runs (6 atoms, 14 bands): from 11 s (84 irreducible k-points) to 20 s (462 irreducible k-points) on 4 vCPUs (Intel Xeon), summing to 48 s.", "Together these used 23 vCPU-minutes."]}}